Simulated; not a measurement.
{"formula": "BiZrO4", "space_group": "P-1", "property": "surface energy and band edges", "of": {"face": "(0 0 1)", "termination": "O, with BiO at 0.48 Å beneath it as cut"}, "method": {"name": "r²SCAN on a slab, with HSE06 for the band edges that are marked so", "program": "dft", "known_error": "In our tests on ten faces, ionisation energies were on average 0.4 eV off in HSE06 and 0.8 in r²SCAN, and up to 1.1 and 1.7 too low (MgO), and seven faces' affinities 0.3 and 0.4 eV off on average, and up to 0.9 and 1.2; the surface energy is untested."}, "notes": ["The band edges are the crystal's own, and leave out the face's states in the gap.", "The cut breaks 9.7 Bi–O (2.07 to 2.50 Å) bonds per nm², for the two new faces together.", "The slab is bare and stoichiometric. A learned potential (PET-OMat) chose its cut and starting positions, from which r²SCAN relaxed it, with its middle held. A reconstruction may have been missed.", "The remaining notes are on the crystal's structure and ground state.", "The gap in r²SCAN is typically 20 to 30% too narrow, by our tests."], "caution": "Some of these results are doubtful; see the notes after them.", "structure": {"cell": {"a": 5.372, "b": 7.734, "c": 7.728, "alpha": 95.27, "beta": 88.66, "gamma": 94.99}, "sites": [["Bi", "2i", 0.2242, 0.3334, 0.1807], ["Bi", "2i", 0.2492, 0.8669, 0.1423], ["Zr", "2i", 0.2647, 0.3551, 0.6748], ["Zr", "2i", 0.3023, 0.8412, 0.6083], ["O", "2i", -0.0032, 0.0981, 0.2158], ["O", "2i", 0.0595, 0.7931, 0.4032], ["O", "2i", 0.1145, 0.3084, 0.9236], ["O", "2i", 0.1038, 0.5868, 0.6895], ["O", "2i", 0.4447, 0.1005, 0.6409], ["O", "2i", 0.4191, 0.3391, 0.426], ["O", "2i", 0.4048, 0.5802, 0.1799], ["O", "2i", 0.4972, 0.8377, 0.8648]], "relaxed_in": "r²SCAN", "starting_structure": "a calculated one from the Materials Project", "slab": {"atoms": 72, "thickness_A": 23.1, "surface_cell": {"a": 5.37, "b": 7.73, "gamma": 95.0}}}, "values": {"surface_energy_J_per_m2": 0.86, "ionisation_energy_eV": 6.2, "electron_affinity_eV": 4.73, "ionisation_energy_hse06_eV": 6.71, "electron_affinity_hse06_eV": 4.45, "gap_at_face_eV": 1.07, "empty_surface_states_below_conduction_bottom_eV": 0.4, "tensile_surface_stress_averaged_over_directions_N_per_m": -0.1, "outer_atoms_move_out_from_slab_middle_A": {"O": -0.06}}, "ground_state": {"method": "r²SCAN", "program": "dft", "energy_above_hull_meV_per_atom": 44, "magnetic_order": "none"}, "notes_on_the_results": {"notes": ["The surface stress isn't converged with thickness: a thinner slab gives -0.4 N/m.", "The values leave out spin–orbit coupling, which takes the crystal's gap from 1.47 to 1.47 eV, and can move both band edges.", "The remaining notes are on the crystal's structure and ground state.", "The crystal's relaxation moved far from the starting structure.", "Learned potentials relaxed some other structures of this formula and put them higher, and DFT didn't calculate them, so one may still be lower."]}, "run_times": {"this_property": ["The learned potential PET-OMat, first guess at the structure, which DFT may not use (24 atoms): 19 s on 4 vCPUs (AMD EPYC).", "The learned potential PET-OMat, screening and relaxations of candidate slabs, 3 runs (at most 128 atoms): from 1.8 min (1 face) to 9.7 min (16 faces) on 16 vCPUs, summing to 13 min.", "r²SCAN relaxation in a fixed cell, 2 runs (48 atoms, cell with vacuum): 71 s (6 k-points, 10 steps) and 2.4 min (9 k-points, 9 steps) on 4 vCPUs (Intel Xeon).", "r²SCAN single point, 5 runs: from 13 s (24 atoms, 48 k-points) to 29 s (48 atoms, 12 k-points, cell with vacuum) on 4 vCPUs, summing to 1.9 min.", "r²SCAN relaxation in a fixed cell, 6 runs (cell with vacuum): from 26 s (48 atoms, 9 k-points, 7 steps) to 55 s (72 atoms, 9 k-points, 10 steps) on 16 vCPUs (AMD EPYC), summing to 4.3 min.", "r²SCAN single point (72 atoms, 8 k-points, cell with vacuum): 3 s on one H100 GPU.", "r²SCAN single point (48 atoms, 6 k-points, cell with vacuum): 33 s on 4 vCPUs (Intel Xeon 6975P-C).", "r²SCAN single point, 8 runs (cell with vacuum): from 12 s (48 atoms, 6 k-points) to 30 s (72 atoms, 12 k-points) on 16 vCPUs (AMD EPYC), summing to 2.7 min.", "r²SCAN single point with band energies, 4 runs (72 atoms, cell with vacuum): from 59 s (12 k-points, bands at 29 k-points) to 69 s (8 k-points, bands at 22 k-points) on 16 vCPUs (AMD EPYC), summing to 4.2 min.", "r²SCAN single point with band energies, 2 runs (24 atoms, bands at 1 k-point): 55 s (24 k-points) and 83 s (48 k-points) on 4 vCPUs (AMD EPYC 7R43).", "HSE06 single point with band energies (24 atoms, 48 k-points, bands at 3 k-points): 33 s on 32 vCPUs (AMD EPYC).", "HSE06 single point, 4 runs (48 atoms, 6 k-points, cell with vacuum): 74 to 91 s each on 16 vCPUs (AMD EPYC), summing to 5.5 min.", "Together these used 8.9 vCPU-hours and 3 s of an H100.", "These runs were for 4 cuts of its faces together."]}}